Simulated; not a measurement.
{"formula": "VO(PO4)", "space_group": "Cc", "property": "band gap under pressure", "method": {"name": "r²SCAN, from cells of slightly less and more volume with the shape and atoms relaxed, at 0 K", "program": "dft", "known_error": "In our tests of r²SCAN on nine mostly stiff crystals without moments, the gap's dE/d ln V was on average 1.0 eV from the measured one and its dE/dP 7 meV per GPa, though a soft crystal's error per GPa can be many times that."}, "notes": ["The remaining notes are on the crystal's structure and ground state.", "In our tests on thirteen oxides of pentavalent V, the gap in r²SCAN was from 13% narrower than the measured one to 30% wider, and more often wider."], "caution": "Some of these results are doubtful; see the notes after them.", "structure": {"cell": {"a": 7.241, "b": 6.946, "c": 7.253, "beta": 116.2}, "sites": [["V", "4a", 0, 0.2308, 0], ["P", "4a", 0.2084, 0.3753, 0.7094], ["O", "4a", 0.0482, 0.4936, 0.0433], ["O", "4a", 0.0989, 0.2445, 0.7983], ["O", "4a", 0.1932, 0.1548, 0.1932], ["O", "4a", 0.3059, 0.2461, 0.6056], ["O", "4a", 0.3739, 0.4956, 0.8789]], "relaxed_in": "r²SCAN", "starting_structure": "a calculated one from the Materials Project"}, "values": {"gap_slope_with_pressure_meV_per_GPa": 15.5, "gap_slope_with_log_volume_eV": -0.65, "least_direct_gap_slope_with_log_volume_eV": -1.18, "hydrostatic_bulk_modulus_GPa": 41.8}, "ground_state": {"method": "r²SCAN", "program": "dft", "energy_above_hull_meV_per_atom": 0, "band_gap_eV": 2.03, "magnetic_order": "none"}, "notes_on_the_results": {"notes": ["With 2% less and more volume (steps of 0.02 in ln V), and the shape and atoms relaxed, the pressure changes by +0.92 and −0.75 GPa, which is a bulk modulus of 41.8 GPa. Each 1% of volume changes a by 0.01%, b by 0.46% and c by 0.29%, and the angles too.", "The r²SCAN gap changes by +12 meV when squeezed and by −14 meV when stretched, so dE/d ln V is −0.65 eV and dE/dP is 15.5 meV per GPa.", "The least direct gap changes by +23 meV when squeezed and by −24 meV when stretched, so its dE/d ln V is −1.18 eV and its dE/dP is 28.3 meV per GPa.", "A slope of under 1 eV in the volume is within the method's error, so even its sign is unsure."]}, "run_times": {"this_property": ["r²SCAN relaxation in a fixed cell, 7 runs (14 atoms, 243 k-points): from 12 s (2 steps) to 28 s (6 steps) on 16 vCPUs (AMD EPYC), summing to 2.5 min.", "r²SCAN single point with band energies, 3 runs (14 atoms, 75 k-points, bands at 43 k-points): 12 to 17 s each on 4 vCPUs (AMD EPYC), summing to 42 s.", "Together these used 43 vCPU-minutes."]}}